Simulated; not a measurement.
{"formula": "Ba2Ca", "space_group": "R-3m", "property": "magnetic moments under pressure", "method": {"name": "r²SCAN, from cells of slightly less and more volume with the shape and atoms relaxed, at 0 K", "program": "dft", "known_error": "In our tests of r²SCAN on three strongly magnetic metals, the net moment's fall with pressure was within 12% of the measured one in two of them, but three times too small in YFe₂, and in 29 crystals whose d ln m/d ln V was 1 or more, another meta-GGA found no magnetic order in half, and typically differed by a factor of two in the rest."}, "caution": "The crystal's structure or ground state is in some doubt; see the notes after the results.", "structure": {"cell": {"a": 4.382, "c": 31.86}, "sites": [["Ba", "6c", 0, 0, 0.2282], ["Ca", "3a", 0, 0, 0]], "relaxed_in": "r²SCAN", "starting_structure": "a calculated one from the Open Quantum Materials Database"}, "values": {"log_moment_slope_with_log_volume": 0.63, "hydrostatic_bulk_modulus_GPa": 9.7}, "ground_state": {"method": "r²SCAN", "program": "dft", "energy_above_hull_meV_per_atom": 15, "magnetic_order": "antiferromagnetic"}, "notes_on_the_results": {"notes": ["With 2% less and more volume (steps of 0.02 in ln V), and the shape and atoms relaxed, in the same magnetic order, the pressure changes by +0.20 and −0.19 GPa, which is a bulk modulus of 9.7 GPa. Each 1% of volume changes a by 0.35% and c by 0.30%.", "The integral of the spin density's size, which is 0.53 μB per atom, changes by −1.30% when squeezed and by +1.23% when stretched, so d ln m/d ln V is 0.63.", "The remaining notes are on the crystal's structure and ground state.", "DFT often gives a metal weak moments that the real one lacks, so this one's may not be real."]}, "run_times": {"this_property": ["r²SCAN relaxation in a fixed cell, 5 runs (3 atoms, 1,350 k-points, spin-polarised): from 41 s to 88 s (both of those: 2 steps) on 16 vCPUs, summing to 4.9 min."]}}